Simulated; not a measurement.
{"formula": "Hg2SbBr", "space_group": "Pmma", "property": "relaxed structure and formation energy", "method": {"name": "r²SCAN+rVV10", "program": "dft", "known_error": "On layered crystals in our tests, it missed measured formation enthalpies by 0.08 eV per atom and volumes by 1.9% on average. Its competing phases and elements may have used any of our builds. Put on one zero, their energies agreed within 0.13 meV per atom in nine of ten, but about one magnetic run in fifty ended in another state."}, "notes": ["The values with spin–orbit coupling rest on a further run, with no atom moved. All the others leave it out.", "The hull is built from a list of measured and predicted phases of these elements, in the same method. Most of those were relaxed by a learned potential and then loosely by DFT, which in a few left the potential's cell as it was.", "A label such as Hg1 counts that element's sites, in the structure's order."], "caution": "Some of these results are doubtful; see the notes after them.", "structure": {"cell": {"a": 7.352, "b": 5.045, "c": 6.926}, "sites": [["Hg", "2a", 0, 0, 0], ["Hg", "2f", 0.25, 0.5, 0.4297], ["Sb", "2e", 0.25, 0, 0.2836], ["Br", "2f", 0.25, 0.5, 0.8247]], "relaxed_in": "r²SCAN+rVV10", "before_relaxation": {"source": "a calculated one from the Alexandria database", "space_group": "P2_1/c", "cell": {"a": 7.488, "b": 8.046, "c": 10.05, "beta": 92.15}, "sites": [["Hg", "4e", 0.0266, 0.0738, 0.2503], ["Hg", "4e", 0.3879, 0.7269, 0.521], ["Sb", "4e", 0.2434, 0.6993, 0.7691], ["Br", "4e", 0.2443, 0.1874, 0.984]]}}, "values": {"formation_energy_eV_per_atom": -0.224, "energy_above_hull_meV_per_atom": 35, "cohesive_energy_eV_per_atom": 1.66, "band_gap_eV": 0.3, "gap_is_direct": true, "least_direct_gap_eV": 0.3, "density_g_per_cm3": 7.79, "volume_Å3_per_atom": 32.11, "magnetic_order": "none", "formation_energy_with_spin_orbit_eV_per_atom": -0.23, "band_gap_with_spin_orbit_eV": 0.37, "least_direct_gap_with_spin_orbit_eV": 0.37, "dimensions_of_bonding": 2, "is_polar": false, "nearest_neighbours_Å": {"Hg–Sb": 2.69, "Hg–Br": 2.74}, "neighbours": {"Hg1": "2 Sb at 2.69 Å (180° apart) and 4 Br at 3.35 Å", "Hg2": "2 Sb at 2.72 Å and 1 Br at 2.74 Å [3 more Br at 4.08 to 4.19 Å]", "Sb": "4 Hg (2 at 2.69 and 2 at 2.72 Å)", "Br": "5 Hg (1 at 2.74 and 4 at 3.35 Å) [distorted BrHg₅ square pyramid]"}, "shortest_distances_of_other_pairs_Å": {"Hg–Hg": 3.68}, "lowest_mixture_of_other_formulas": [{"formula": "Hg6Sb5Br7", "space_group": "Pa-3", "share_of_atoms": 0.643, "formation_energy_eV_per_atom": -0.402, "structure_is_from": "the Materials Project"}, {"formula": "Hg", "share_of_atoms": 0.286}, {"formula": "Sb", "share_of_atoms": 0.071}], "energy_above_that_mixture_meV_per_atom": 35}, "notes_on_the_results": {"notes": ["DFT reaches this structure both by itself and after a learned potential has taken the relaxation's first steps. No distortion of lower symmetry was looked for, except any that an order of spins or orbitals brings, so the crystal may be unstable against one.", "With a gap as narrow as this crystal's, r²SCAN+rVV10 can put the wrong valley lowest, as it does in Ge.", "The crystal's relaxation began in space group P2_1/c with 16 atoms in the primitive cell, and ended within 0.03 Å of the higher symmetry of space group Pmma.", "Through its 4 Br, Hg1 shares edges with 4 Hg, and corners with 8 Hg (Hg–Br–Hg 111 to 137°). Through its 1 Br, Hg2 shares corners with 4 Hg (Hg–Br–Hg 111°). That count leaves out Sb.", "The strongest bonds, judged by their lengths, form layers, and the shortest contact between those is Hg–Br at 3.35 Å. The longer bonds between the layers would make it count as three-dimensional if all were about 0.1 Å shorter, so calling it layered says little about how firmly the layers hold.", "The formation energy is relative to solid Hg, rhombohedral Sb and solid Br₂.", "No other structure of this formula was found to lie lower.", "No moments survive from a start with parallel spins.", "The band gap is direct, at Γ.", "Spin–orbit coupling changes the gap by at most a third, and on average narrows the direct gaps by under a third of the least one, so the bands are taken not to be inverted by it.", "In r²SCAN+rVV10, a gap as narrow as this crystal's is often half the real one, or less."]}, "run_times": {"relaxation_and_ground_state": ["The learned potential PET-MAD, first guess at the structure, which DFT may not use (16 atoms): 14 s on 4 vCPUs (AMD EPYC).", "r²SCAN+rVV10 single point, 5 runs (16 atoms): from 9 s (24 k-points, spin-polarised, light settings) to 23 s (24 k-points, spin-polarised) on 16 vCPUs (Intel Xeon), summing to 91 s.", "r²SCAN+rVV10 single point, 6 runs: from 12 s (8 atoms, 48 k-points, light settings) to 35 s (8 atoms, 192 k-points) on 4 vCPUs (Intel Xeon), summing to 2.0 min.", "r²SCAN+rVV10 relaxation, 6 runs: from 13 s (16 atoms, 24 k-points, 4 steps) to 36 s (16 atoms, 36 k-points, 6 steps) on 16 vCPUs (Intel Xeon), summing to 2.5 min.", "r²SCAN+rVV10 relaxation (8 atoms, 72 k-points, 2 steps): 17 s on 4 vCPUs (Intel Xeon).", "r²SCAN+rVV10 single point with band energies (8 atoms, 90 k-points, bands at 110 k-points): 14 s on 16 vCPUs (Intel Xeon).", "r²SCAN+rVV10 single point with band energies (8 atoms, 90 k-points, bands at 9 k-points): 20 s on 4 vCPUs (Intel Xeon).", "r²SCAN+rVV10+SOC single point with band energies, 2 runs (8 atoms, 48 k-points): 13 s (bands at 11 k-points) and 18 s (with a search for the band edges over many further k-points) on 16 vCPUs (Intel Xeon).", "Together these used 88 vCPU-minutes."]}}